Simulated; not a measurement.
{"formula": "MgCr3O(PO4)3", "space_group": "P2_1/m", "property": "orbital make-up of the electronic states", "method": {"name": "r²SCAN+U (U = 1 eV on Cr), with Löwdin's projections of the states", "program": "our DFT code", "known_error": "In our tests on eleven compounds of Cr to Ni, VASP's U, which acts on other orbitals than our DFT code's, gave the d states 1 to 9 points more of the valence edge, in one made the lowest empty state another band's, and moved the d states' centre up by up to 0.4 eV and the anion's p down by up to 0.6 in the five where those were compared, while another choice of orbitals often changes a share by 10 to 60% of itself."}, "notes": ["Our DFT code projects the states on free atoms' orbitals, made orthogonal by Löwdin's method, and our own script averages over energy, so counts and shares are approximate.", "A shell's centre is the mean energy of the middle 80% of its filled states, over all its element's atoms, and its marks are the means around their 10% and 90% points. Its count includes its share of the bonds, so a formally empty shell has one too.", "What a shell has below the lowest energy that is counted, as in the 2s bands of N, O and F, is left out, so its count can be short.", "Energies are from the valence-band top, and states are counted down to −12 eV. A shell may have gaps between its marks, so its centre is a mean and needn't be a level. Weight in a distant band can pull a mark far out, and the centre too.", "The U lowers the filled states of the shell that it acts on and raises the empty ones, so these figures depend on its size.", "The shares of the highest filled and the lowest empty state are means over any states that are degenerate with them. Those within 0.3 eV can differ, since a flatter band nearby can outweigh that state.", "The rest of the states lies in shells that aren't named, such as most elements' outer s, or in no orbital, as between the atoms. Most metals' empty p shells aren't projected on, so their neighbours' counts and shares take in part of that weight.", "The remaining notes are on the crystal's structure and ground state.", "In our tests on oxides, the gap in r²SCAN with a U missed measured ones by 0.5 eV on average, and was about as often too wide as too narrow.", "r²SCAN+U can choose the wrong magnetic order, or give one to a crystal that really has none."], "caution": "The crystal's structure or ground state is in some doubt; see the notes after the results.", "values": {"filled_shells": {"Cr 3d": {"electrons_per_atom": 4.0, "centre_eV": -2.96, "lower_mark_eV": -6.7, "upper_mark_eV": -0.9}, "P 3p": {"electrons_per_atom": 1.0, "centre_eV": -6.92, "lower_mark_eV": -8.2, "upper_mark_eV": -3.9}, "O 2p": {"electrons_per_atom": 5.1, "centre_eV": -4.64, "lower_mark_eV": -8.1, "upper_mark_eV": -2.0}}, "shares_within_0.3_eV_of_the_valence_band_top_percent": {"O 2p": 51, "Cr 3d": 43, "the rest": 5}, "shares_within_0.3_eV_of_the_conduction_band_bottom_percent": {"Cr 3d": 73, "O 2p": 15, "P 3p": 1, "the rest": 11}, "shares_of_the_highest_filled_state_percent": {"O 2p": 52, "Cr 3d": 43, "the rest": 5}, "shares_of_the_lowest_empty_state_percent": {"Cr 3d": 74, "O 2p": 13, "P 3p": 1, "the rest": 12}, "other_spins_edge_below_the_valence_band_top_eV": 0.57, "other_spins_edge_above_the_conduction_band_bottom_eV": 0.0, "top_and_bottom_have_opposite_spins": true}, "structure": {"cell": {"a": 7.313, "b": 6.228, "c": 10.206, "beta": 100.24}, "sites": [["Mg", "2e", 0.3683, 0.25, 0.8378], ["Cr", "2a", 0, 0, 0], ["Cr", "2e", 0.3622, 0.25, 0.2016], ["Cr", "2e", 0.7677, 0.25, 0.4417], ["P", "2e", 0.2132, 0.25, 0.4871], ["P", "2e", 0.6885, 0.25, 0.1167], ["P", "2e", 0.7284, 0.25, 0.767], ["O", "2e", 0.0135, 0.25, 0.4088], ["O", "2e", 0.1206, 0.25, 0.0981], ["O", "2e", 0.3464, 0.25, 0.3869], ["O", "2e", 0.4911, 0.25, 0.0328], ["O", "2e", 0.6428, 0.25, 0.2577], ["O", "2e", 0.7892, 0.25, 0.6345], ["O", "2e", 0.9062, 0.25, 0.8785], ["O", "4f", 0.2111, 0.5377, 0.901], ["O", "4f", 0.2552, 0.0578, 0.582], ["O", "4f", 0.3965, 0.5627, 0.2056]], "relaxed_in": "r²SCAN+U (U = 1 eV on Cr)", "starting_structure": "a guess, made by putting other elements into a known structure and scaling its cell"}, "ground_state": {"method": "r²SCAN+U", "program": "our DFT code", "energy_above_hull_meV_per_atom": 66, "magnetic_order": "ferrimagnetic", "kind_of_order_is_decided_in_this_method": false}, "notes_on_the_results": {"notes": ["The remaining notes are on the crystal's structure and ground state.", "The magnetic order is undecided, since the lowest states are too close to rank with confidence.", "The gap depends on the order: in r²SCAN+U and on the same k-points, another state, with opposed spins and no net moment, has a gap that is 0.42 eV wider."]}, "run_times": {"this_property": ["Our DFT code, r²SCAN+U single point with density of states (40 atoms, 48 k-points, 432-point k-mesh for the density of states, spin-polarised): 11 min on 16 vCPUs (AMD EPYC)."]}}